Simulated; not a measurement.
{"formula": "MnCuZnGa", "space_group": "F-43m", "property": "plasma frequency and Fermi velocity", "method": {"name": "r²SCAN", "program": "The DFT code and BoltzTraP2 26.3.1", "known_error": "In our tests on 28 metals, its plasma frequencies missed the measured ones by 13% in the median and were mostly too high, most of all in the magnets Fe and FeSn, at 1.7 and 2.6 times the measured."}, "notes": ["BoltzTraP2 interpolated the bands from 145 irreducible k-points. The sums over the Fermi surface are at 300 K, without spin–orbit coupling. The plasma frequency is Drude's, unscreened. All electrons are taken to have one mean free path λ, which isn't calculated. Correlations that make electrons heavier are left out.", "These are the figures of the magnetic order that is given, and can change much with that order.", "The remaining notes are on the crystal's structure and ground state.", "r²SCAN can give a metal moments that are too large, or that the real one lacks, and can choose the wrong order."], "structure": {"cell": {"a": 6.002}, "sites": [["Mn", "4a", 0, 0, 0], ["Cu", "4b", 0.5, 0.5, 0.5], ["Zn", "4c", 0.25, 0.25, 0.25], ["Ga", "4d", 0.75, 0.75, 0.75]], "relaxed_in": "r²SCAN", "starting_structure": "a calculated one from the Open Quantum Materials Database"}, "values": {"plasma_frequency_eV": 6.87, "rms_fermi_velocity_1e5_m_per_s": 7.71, "resistivity_times_mean_free_path_1e-16_ohm_m2": 9.74, "spin_polarisation_of_current_percent": 55}, "ground_state": {"method": "r²SCAN", "program": "dft", "energy_above_hull_meV_per_atom": 82, "magnetic_order": "ferromagnetic"}, "notes_on_the_results": {"notes": ["The mean plasma frequency is 6.05 eV for the majority spin and 3.26 eV for the minority spin, which add in squares. In these sums the two spins have 0.11 and 0.30 states per eV and atom, with root-mean-square velocities of 13.0 and 4.30 × 10⁵ m/s. With one relaxation time, the current's spin polarisation is 55%, in favour of the majority spin."]}, "run_times": {"this_property": ["r²SCAN single point with band energies, 3 runs (4 atoms, 16×16×16 k-mesh, spin-polarised): from 32 s (bands at 56 k-points) to 64 s (bands at 320 k-points) on 4 vCPUs (Intel Xeon), summing to 2.2 min.", "BoltzTraP2, band interpolation and Boltzmann transport, 2 runs (4 atoms, 6 bands): 9 s (145 irreducible k-points) and 10 s (56 irreducible k-points) on 4 vCPUs (AMD EPYC).", "Together these used 10 vCPU-minutes."]}}